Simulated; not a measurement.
{"fragment": "OH", "formula": "HO", "face": "W(110)", "about": "Part of a network of reactions for the thermal atomic layer deposition of W on itself. The slab was cut from the crystal at rev-vdW-DF2's lattice (a = 3.172 Å), and is 6.7 Å thick, with its lowest 50% of atoms held. In rev-vdW-DF2's tests of this slab with Cl, CO and an adatom, a finer k-mesh than the energies' moved an energy of adsorption by up to 0.04 eV (2.1%), a wider cell (where the site was the same) by 0.010 eV (0.5%), and more held layers by 0.02 eV (0.8%), where the percentages are of those energies' mean size.", "method": "Plane-wave PAW DFT. rev-vdW-DF2 made the structures and vibrations, from starts that learned potentials proposed, and r²SCAN+rVV10, optB88-vdW and RPBE are single points on those structures. optB88-vdW is close kin to rev-vdW-DF2, so their agreement shows little, and RPBE has no dispersion, so it binds large fragments too weakly. A star marks what is adsorbed. Each fragment is alone in its cell on a clean face, where a film that grows is crowded and rough. Energies are electronic, with no zero-point energy unless they say so. The slab is W64, with its lowest 32 atoms held, in a cell of 1.14 nm² by 22.5 Å, with a dipole correction. Its k-mesh is 3×3 for structures and 3×3 for energies, which are extrapolated from a Gaussian smearing of 0.2 eV. Each energy had a search for lower electronic states. rev-vdW-DF2's also tested for a magnet, and the other methods have spin only where it found one. Free molecules and solids were relaxed in rev-vdW-DF2 too, in cells and meshes of their own, and each method has one cutoff for them and the slab. Atoms count as bonded within 1.22 times the sum of their covalent radii plus 0.1 Å, and hollows of different stacking aren't told apart. Wavenumbers are with the slab held still, so by the reduced mass the stretch of a bond to one of its atoms is too low, by up to about half where that atom is much the lighter.", "search": "The learned potential PET-MAD relaxed 32 starts, which were made by docking it at random sites. It then tried 16 changes to the lowest. Another learned potential relaxed 48 more starts. DFT relaxed 3 of the proposed structures.", "known_errors": ["Against 9 binding energies of H, O and small molecules on Ru, Rh and Ir, derived from measurements, the mean absolute error was 0.33 eV (29% of the mean size) in rev-vdW-DF2, 0.49 (43%) in r²SCAN+rVV10, 0.33 (29%) in optB88-vdW and 0.29 (25%) in RPBE. In rev-vdW-DF2, all of them were too strong. RPBE's error is mostly that of NH₃ and two alkanes, which it binds too weakly or not at all. In rev-vdW-DF2, 7 differences between them of over 0.2 eV (0.61 on average) were 25% off, and 100% had the right sign. So rev-vdW-DF2 missed our pass mark (0.2 eV and 25%, with differences under 50% off and 85% right in sign). Trends between faces are barely tested. No measured case had a halogen, a precursor or a large ligand, or was on Mo or a compound.", "A random 75 early fragments were searched again, about three times as hard and from another seed. In rev-vdW-DF2 that found a state over 0.1 eV lower (3% of a mean formation energy) in 6 of them, by at most 0.8 eV. The larger ones among them had had about 50 to 65 starts on PET-MAD, where later ones have 112."], "formation_energy_eV": {"reaction": "H2O(g) → OH* + 0.5 H2(g)", "rev-vdW-DF2": -1.31, "r²SCAN+rVV10": -1.49, "optB88-vdW": -1.34, "RPBE": -0.78, "range": "0.71 eV, 58% of their mean size (0.18 eV without RPBE)", "signs": "agree"}, "in_rev-vdW-DF2": {"bonded": "O to 3 W", "bonds_to_the_slab_Å": {"O1–W(s)": [2.13, 2.25, 2.25]}, "own_bonds_Å": {"O1–H2": 0.97}, "bader_charge_e": -0.64, "bader_charges_e": {"O1": -1.24, "H2": 0.59}, "work_function_eV": {"clean": 5.02, "with_it": 4.6}, "d_band_centre_of_the_bonded_atoms_when_clean_eV": 0.0, "largest_move_of_a_slab_atom_Å": 0.08, "wavenumbers_cm-1": "227 267 425 562 604 3610", "poses_and_their_eV_above_it_on_the_structures_mesh": [["O to 3 W", 0.0], ["O to 2 W", 0.09], ["O to 1 W", 0.41]], "structure_Å": "O1 0.00 0.00 1.43; H2 0.07 -0.05 2.40; W(s) -1.55 -0.86 0.04; W(s) 1.30 -0.92 0.01; W(s) 0.30 1.75 0.04"}, "run_times": ["a search for a fragment's poses with the learned potential PET-MAD (66 atoms): 52 s on 16 vCPUs (AMD EPYC).", "relaxations with a learned potential, and not DFT (66 atoms): 4 s on one shared H100.", "rev-vdW-DF2 relaxation of a slab, 4 runs (64 to 66 atoms): 78 to 171 s each on 16 vCPUs (AMD EPYC, Intel Xeon).", "rev-vdW-DF2 single point on a slab, with a search for lower electronic states, 4 runs (64 to 66 atoms): 35 to 337 s each on 16 vCPUs (AMD EPYC).", "r²SCAN+rVV10 single point on a slab, with a search for lower electronic states, 2 runs (64 to 66 atoms): 146 to 196 s each on 16 vCPUs (AMD EPYC, Intel Xeon).", "optB88-vdW single point on a slab, with a search for lower electronic states, 2 runs (64 to 66 atoms): 75 to 170 s each on 16 vCPUs (AMD EPYC, Intel Xeon).", "RPBE single point on a slab, with a search for lower electronic states, 2 runs (64 to 66 atoms): 36 to 65 s each on 16 vCPUs (AMD EPYC, Intel Xeon).", "rev-vdW-DF2 force constants of an adsorbate by finite differences in the DFT code (66 atoms): 399 s on 16 vCPUs (AMD EPYC)."]}